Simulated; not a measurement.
{"material": "amorphous SiO₂/largely crystalline HfO₂ with an oxide layer of 50% Ge and 50% Nb", "family": "dipole layers between amorphous silica and largely crystalline hafnia", "design": {"dopant": "Nb", "codopant": "Ge", "share": 50}, "added_cations_1e14_per_cm2": {"Ge": 3.63, "Nb": 3.63}, "method": "Learned potentials made this structure. NEP89 quenched the two films, and PET-MAD relaxed them, and then, with every mass set to 25 u, melted the middle of the stack at 5000 K, held it at 3200 K for 4.5 ps, cooled it to 1400 K in 9 ps and then to 100 K, and relaxed it. r²SCAN at 500 eV (PAW, Γ point, dipole correction) then relaxed it for up to 12 steps, towards 0.12 eV/Å. Atoms tagged 0 stayed where the potentials put them, and those tagged 2 moved as one body. The undoped stacks' and crystalline oxides' values were calculated beforehand in the DFT code, with the same PAW files. A threshold shift is the vacuum step of a blank, which is the same stack with a layer of HfO₂, less this stack's.", "check_against_measurements": "This method missed its check: for six elements, differences between mean shifts were 0.32 V off, where 0.25 was allowed and predicting no change gives 0.44. That supports a large change's direction, and not its size. The other quantities are unchecked. No measured shift was compared for Ge. No measured shift was compared for Nb.", "limits": "There is no silicon channel, gate metal or fixed charge, and the layer was put at the interface by hand. The potentials have no explicit long-range electrostatics. PET-MAD's energies favour large dipoles more than r²SCAN's do, so it probably exaggerates differences between layers. The slab's free faces can set its gap. The melt's height is fixed by an assumed volume for each oxide, which the added thickness mostly repeats.", "note": "This is one small glass. Its step scatters from glass to glass by 0.6 to 1.2 V, depending on the layer, so only the mean of many is a prediction. A state's shares are as the DFT code divides it among the atoms, and another division would give other shares.", "zero_of_the_shifts": "The blank only adds HfO₂ to HfO₂, which should shift nothing, yet its vacuum step lies 0.26 ± 0.05 V from that of the stack with no layer, for an unknown cause. So the zero of these shifts is unsure by about that much, and those from the blank were mostly more negative than the measured ones. This layer's mean shift is negative from the blank and positive from the stack with no layer, so the calculation doesn't show which way it moves a threshold.", "threshold_shift_of_all_cells_V": {"mean": -0.135, "standard_error": 0.064, "cells": 125, "mean_from_the_stack_with_no_layer": 0.124}, "r2SCAN": {"vacuum_step_hafnia_less_silica_eV": -1.697, "slab_gap_eV": 3.601, "highest_filled_state_shares": {"O": 0.95, "Si": 0.0, "Hf": 0.05, "Nb": 0.0, "Ge": 0.0}, "lowest_empty_state_shares": {"O": 0.29, "Si": 0.01, "Hf": 0.03, "Nb": 0.66, "Ge": 0.01}, "threshold_shift_V": -0.247, "largest_force_left_eV_per_angstrom": 0.097, "dopants": {"Ge": {"effective_coordination_number": 3.95, "oxygen_bond_angstrom": 1.753, "share_of_its_oxygens_on_Si": 0.36, "share_of_its_oxygens_on_Hf": 0.36}, "Nb": {"effective_coordination_number": 5.29, "oxygen_bond_angstrom": 1.955, "share_of_its_oxygens_on_Si": 0.21, "share_of_its_oxygens_on_Hf": 0.58}}, "Si_O_Si_bridges": 43, "oxygens_on_one_Si": 10, "O_O_bonds": 0}, "structure_from_the_learned_potentials": {"cell_angstrom": [10.5, 10.5, 30.0], "elements": "O O O O O Si Si O Si Si Si Si O O O O O O Si O O O Si O Si Si O Si Si O O O O O O Si O O O O Si O O O O Si Si Si O O O Si Si Si O O O O O O O Si O O O Si O O Si Si O O Hf Hf O Hf Hf O Hf O O O O O Hf O O O O Hf O O Hf Hf Hf Hf Hf O Hf O O Hf Hf O O O O O O O O Hf O O Hf O Hf O O O O O Hf O O Hf O O O O O Hf O O O O Hf O Hf O O O Hf O O Nb O Nb O Ge Ge Ge O O O O O O O O O O Nb O O Ge O O O Nb", "tags": "11100010101011010011110001001100010111001110101101010011110111000111000021212112221112111112212111112221211122222222222121111112212221112112122211111111111111111111111111", "positions_angstrom": [[7.276, 0.734, 9.925], [0.982, 7.847, 9.823], [9.5, 5.565, 16.975], [3.056, 2.138, 5.557], [9.836, 2.84, 7.849], [6.588, 8.017, 8.806], [9.532, 6.524, 15.686], [6.633, 6.939, 7.602], [2.547, 8.198, 9.489], [5.746, 5.693, 7.114], [5.348, 5.413, 12.908], [9.728, 3.36, 6.295], [9.187, 9.65, 10.764], [3.657, 9.382, 13.013], [7.892, 8.933, 8.652], [2.283, 0.274, 11.249], [4.562, 0.267, 6.724], [6.863, 2.815, 7.789], [7.627, 6.602, 11.216], [2.252, 2.883, 11.619], [2.769, 2.317, 14.109], [6.537, 7.308, 10.239], [1.737, 2.535, 6.39], [1.404, 1.349, 7.466], [3.181, 6.99, 6.97], [0.134, 6.444, 10.161], [0.522, 5.616, 8.798], [4.098, 9.515, 7.59], [8.664, 9.182, 12.24], [6.498, 2.001, 12.256], [2.936, 9.624, 8.742], [5.341, 8.984, 8.48], [10.031, 4.957, 6.42], [0.376, 1.37, 12.689], [1.696, 6.51, 6.568], [1.331, 1.56, 11.381], [3.401, 8.427, 10.826], [2.172, 1.546, 17.151], [3.284, 7.019, 8.604], [5.412, 4.876, 8.475], [3.606, 9.901, 11.489], [0.506, 1.715, 9.988], [6.738, 5.454, 12.002], [1.871, 3.975, 7.159], [4.389, 4.093, 12.704], [6.883, 3.196, 6.195], [1.081, 6.056, 13.256], [2.876, 3.514, 12.986], [3.531, 8.483, 6.468], [0.632, 6.024, 11.669], [0.426, 2.668, 5.434], [3.607, 7.806, 13.428], [5.512, 3.273, 8.59], [0.095, 1.511, 8.422], [8.984, 6.31, 10.303], [8.15, 7.655, 12.316], [2.062, 7.328, 13.526], [10.374, 6.077, 14.344], [6.562, 4.777, 6.065], [4.912, 0.246, 11.048], [9.922, 9.284, 13.253], [8.454, 10.219, 9.429], [9.449, 0.382, 8.324], [4.343, 6.039, 6.389], [8.344, 2.953, 5.587], [6.075, 1.363, 10.816], [5.503, 2.679, 10.066], [4.467, 6.731, 12.556], [0.892, 5.282, 7.26], [4.426, 1.811, 6.348], [4.299, 2.592, 7.771], [5.72, 2.302, 5.499], [7.548, 1.844, 24.136], [0.532, 2.815, 20.461], [2.295, 0.7, 24.555], [0.628, 8.073, 20.352], [4.047, 1.85, 24.135], [5.758, 9.432, 20.938], [9.21, 0.32, 19.333], [2.292, 5.954, 24.563], [0.544, 3.104, 22.556], [9.295, 8.394, 24.504], [4.47, 2.769, 16.223], [7.652, 1.554, 18.638], [4.087, 2.789, 20.466], [5.8, 0.7, 24.558], [4.102, 1.405, 18.958], [4.574, 3.961, 18.845], [2.34, 1.732, 20.67], [7.568, 2.931, 20.437], [9.469, 9.468, 20.821], [0.542, 5.629, 22.748], [4.043, 7.104, 24.133], [2.378, 0.349, 19.106], [9.295, 9.761, 23.026], [7.668, 0.921, 16.599], [7.605, 8.07, 20.447], [5.834, 4.317, 20.908], [9.356, 5.481, 18.995], [5.647, 5.438, 14.512], [9.292, 5.952, 24.566], [0.544, 1.847, 24.136], [5.796, 9.765, 23.03], [5.888, 0.161, 17.244], [5.794, 5.956, 24.562], [2.17, 9.525, 20.779], [8.882, 1.093, 14.639], [2.416, 4.241, 20.773], [7.547, 0.379, 22.738], [5.794, 3.142, 24.51], [9.296, 3.138, 24.518], [2.294, 9.768, 23.026], [2.292, 8.395, 24.499], [0.544, 8.355, 22.546], [7.545, 7.101, 24.135], [0.544, 0.382, 22.74], [9.294, 4.511, 23.043], [7.554, 3.102, 22.557], [5.791, 8.396, 24.505], [3.549, 10.062, 16.237], [4.045, 8.356, 22.546], [5.038, 0.544, 14.449], [2.189, 5.481, 19.102], [9.344, 6.974, 20.507], [6.929, 2.233, 15.325], [5.733, 0.176, 19.289], [6.025, 7.859, 16.688], [7.55, 8.351, 22.548], [4.044, 5.628, 22.75], [7.453, 10.146, 12.658], [4.048, 0.382, 22.742], [5.795, 4.516, 23.04], [2.297, 3.141, 24.51], [9.182, 1.742, 20.758], [9.287, 4.254, 20.871], [7.456, 6.69, 18.868], [0.543, 7.103, 24.132], [2.297, 6.965, 20.658], [4.056, 8.032, 20.449], [9.294, 0.695, 24.556], [5.873, 6.927, 20.753], [7.547, 5.628, 22.749], [2.292, 4.514, 23.039], [4.047, 3.104, 22.553], [0.49, 1.234, 19.144], [5.278, 9.38, 15.79], [0.991, 9.322, 18.307], [3.248, 1.402, 15.734], [10.111, 7.996, 16.11], [0.233, 9.482, 16.699], [6.371, 6.369, 15.806], [4.284, 4.239, 17.108], [0.521, 4.151, 18.973], [4.412, 7.913, 14.829], [4.06, 9.402, 19.003], [0.923, 10.411, 15.313], [0.625, 6.692, 18.821], [7.519, 4.278, 18.962], [5.782, 5.251, 17.096], [5.896, 1.722, 20.668], [7.973, 6.619, 15.195], [2.758, 5.012, 17.17], [5.942, 5.569, 19.333], [7.085, 9.94, 15.253], [4.172, 6.442, 19.065], [10.294, 0.33, 13.975], [7.537, 9.526, 19.106], [1.944, 4.717, 13.512], [9.378, 10.499, 17.228], [6.782, 1.032, 13.86]]}, "structure_after_r2SCAN": {"cell_angstrom": [10.5, 10.5, 30.0], "elements": "O O O O O Si Si O Si Si Si Si O O O O O O Si O O O Si O Si Si O Si Si O O O O O O Si O O O O Si O O O O Si Si Si O O O Si Si Si O O O O O O O Si O O O Si O O Si Si O O Hf Hf O Hf Hf O Hf O O O O O Hf O O O O Hf O O Hf Hf Hf Hf Hf O Hf O O Hf Hf O O O O O O O O Hf O O Hf O Hf O O O O O Hf O O Hf O O O O O Hf O O O O Hf O Hf O O O Hf O O Nb O Nb O Ge Ge Ge O O O O O O O O O O Nb O O Ge O O O Nb", "tags": "11100010101011010011110001001100010111001110101101010011110111000111000021212112221112111112212111112221211122222222222121111112212221112112122211111111111111111111111111", "positions_angstrom": [[7.399, 0.748, 9.985], [1.027, 7.893, 9.79], [10.228, 5.579, 16.914], [3.056, 2.138, 5.557], [9.836, 2.84, 7.849], [6.588, 8.017, 8.806], [10.13, 6.551, 15.651], [6.633, 6.939, 7.602], [2.592, 8.208, 9.496], [5.746, 5.693, 7.114], [5.65, 5.546, 12.96], [9.728, 3.36, 6.295], [9.382, 9.616, 10.666], [3.861, 9.48, 12.973], [7.892, 8.933, 8.652], [2.428, 0.277, 11.156], [4.562, 0.267, 6.724], [6.863, 2.815, 7.789], [7.787, 6.727, 11.233], [2.605, 2.889, 11.487], [3.202, 2.378, 13.984], [6.632, 7.353, 10.268], [1.737, 2.535, 6.39], [1.404, 1.349, 7.466], [3.181, 6.99, 6.97], [0.244, 6.48, 10.146], [0.522, 5.616, 8.798], [4.098, 9.515, 7.59], [9.016, 9.249, 12.203], [6.501, 1.926, 12.31], [2.936, 9.624, 8.742], [5.341, 8.984, 8.48], [10.031, 4.957, 6.42], [0.699, 1.486, 12.649], [1.696, 6.51, 6.568], [1.575, 1.63, 11.278], [3.472, 8.398, 10.822], [2.751, 1.961, 17.064], [3.284, 7.019, 8.604], [5.412, 4.876, 8.475], [3.731, 9.889, 11.428], [0.621, 1.766, 9.961], [7.002, 5.538, 12.029], [1.871, 3.975, 7.159], [4.705, 4.245, 12.682], [6.883, 3.196, 6.195], [1.414, 6.076, 13.138], [3.223, 3.554, 12.856], [3.531, 8.483, 6.468], [0.869, 6.054, 11.593], [0.426, 2.668, 5.434], [3.864, 7.95, 13.522], [5.512, 3.273, 8.59], [0.095, 1.511, 8.422], [9.117, 6.396, 10.339], [8.319, 7.796, 12.326], [2.364, 7.35, 13.474], [10.744, 6.041, 14.237], [6.562, 4.777, 6.065], [5.041, 0.184, 10.935], [10.366, 9.311, 13.104], [8.504, 10.192, 9.432], [9.449, 0.382, 8.324], [4.343, 6.039, 6.389], [8.344, 2.953, 5.587], [6.152, 1.359, 10.819], [5.57, 2.672, 10.068], [4.84, 6.926, 12.712], [0.892, 5.282, 7.26], [4.426, 1.811, 6.348], [4.299, 2.592, 7.771], [5.72, 2.302, 5.499], [8.452, 1.853, 24.036], [1.417, 2.796, 20.354], [3.199, 0.71, 24.455], [1.501, 8.101, 20.253], [4.951, 1.86, 24.035], [6.655, 9.422, 20.86], [10.069, 0.334, 19.219], [3.196, 5.963, 24.463], [1.449, 3.113, 22.456], [10.199, 8.403, 24.404], [5.066, 2.907, 15.994], [8.471, 1.549, 18.545], [4.933, 2.789, 20.366], [6.704, 0.71, 24.458], [4.969, 1.405, 18.859], [5.382, 3.958, 18.736], [3.208, 1.731, 20.52], [8.438, 2.933, 20.336], [10.348, 9.485, 20.716], [1.446, 5.639, 22.648], [4.947, 7.113, 24.033], [3.262, 0.325, 18.893], [10.2, 9.771, 22.926], [8.369, 0.844, 16.497], [8.474, 8.079, 20.35], [6.71, 4.329, 20.803], [10.22, 5.493, 18.932], [6.072, 5.571, 14.544], [10.197, 5.961, 24.466], [1.448, 1.856, 24.036], [6.7, 9.774, 22.93], [6.622, 0.158, 17.239], [6.699, 5.966, 24.462], [3.051, 9.539, 20.623], [9.424, 1.002, 14.657], [3.302, 4.248, 20.694], [8.452, 0.388, 22.638], [6.698, 3.152, 24.41], [10.2, 3.148, 24.418], [3.198, 9.777, 22.926], [3.196, 8.404, 24.399], [1.448, 8.365, 22.446], [8.45, 7.11, 24.035], [1.448, 0.392, 22.64], [10.199, 4.52, 22.943], [8.458, 3.111, 22.457], [6.695, 8.406, 24.405], [4.048, 10.355, 16.656], [4.95, 8.365, 22.446], [5.35, 0.513, 14.562], [3.04, 5.507, 19.038], [10.208, 6.986, 20.418], [7.466, 2.187, 15.298], [6.607, 0.2, 19.256], [6.442, 7.874, 16.603], [8.454, 8.36, 22.448], [4.948, 5.638, 22.65], [7.923, 10.331, 12.633], [4.952, 0.391, 22.642], [6.699, 4.526, 22.94], [3.201, 3.151, 24.41], [10.053, 1.75, 20.646], [10.162, 4.259, 20.774], [8.29, 6.722, 18.763], [1.447, 7.112, 24.032], [3.157, 6.976, 20.583], [4.934, 8.02, 20.366], [10.198, 0.705, 24.456], [6.757, 6.922, 20.686], [8.451, 5.637, 22.649], [3.196, 4.524, 22.939], [4.951, 3.113, 22.453], [1.356, 1.201, 19.048], [5.65, 9.481, 15.928], [1.776, 9.328, 18.15], [3.74, 1.589, 15.661], [10.824, 7.997, 15.986], [0.973, 9.468, 16.571], [6.963, 6.431, 15.78], [5.055, 4.293, 17.016], [1.396, 4.17, 18.898], [4.512, 8.208, 14.98], [4.971, 9.37, 18.924], [1.57, 10.42, 15.145], [1.485, 6.719, 18.728], [8.388, 4.293, 18.877], [6.605, 5.226, 17.043], [6.758, 1.746, 20.611], [8.555, 6.753, 15.262], [3.578, 5.146, 17.093], [6.808, 5.571, 19.253], [7.455, 9.934, 15.149], [5.042, 6.447, 19.004], [10.813, 0.32, 13.89], [8.398, 9.533, 19.01], [2.252, 4.725, 13.348], [10.124, 10.476, 17.112], [7.11, 1.03, 13.881]]}, "run_times": ["melt and quench of 2 cells with the learned potential PET-MAD, 64 runs (170 atoms): 2,487 to 5,472 s each on 4 vCPUs (AMD EPYC, Intel Xeon).", "r²SCAN relaxation, 128 runs (170 atoms): 121 to 1,749 s each on 16 vCPUs (AMD EPYC, Intel Xeon).", "HSE06 single point, 4 runs (170 atoms): 461 to 986 s each on 16 vCPUs (AMD EPYC, Intel Xeon)."]}